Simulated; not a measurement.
{"defect": "La in place of Hf", "place": "5.4 Å from the electrode's outer plane at interface 1, in the amorphous HfO₂", "stack": "amorphous HfO₂ between TiN(001) electrodes", "series": ["La in place of the oxide's cation, in a stack of amorphous HfO₂ between TiN(001) electrodes, by its depth"], "model": "The clean cell has 289 atoms and an area of 116 Å², with sides of 10.8 and 10.8 Å. It repeats the electrode and the oxide with no vacuum, so it's a shorted capacitor with two interfaces, whose outer planes of metal are 18.8 Å apart. The electrode is 5 atomic planes of rock-salt TiN(001). It has r²SCAN's lattice. The oxide has its exact formula, with no further oxygen for the electrode. So thin a glass lies partly in layers along the electrodes. The learned potential PET-MAD melted the oxide and cooled it over 19 ps to its bulk's density, with springs that kept the electrode whole and the layers from mixing. r²SCAN took the lowest of 3 such stacks, tried 14 local disturbances on it (none of the last round lowered it by over 0.06 eV), and relaxed its atoms and period. It is one model, and a real interface has many structures. A barrier comes from a straight line through the oxide's inner potentials, extended towards the metal, though in a glass they can bend. ", "method": "Plane-wave PAW DFT, with waves that fade out about a cutoff of 510 eV and end at 561, a shifted 2×2×1 k-mesh and 0.2 eV of Gaussian smearing, extrapolated to none. The meta-GGA r²SCAN and the screened hybrid HSE06 each relaxed all the atoms, and the meta-GGA LAK is a single point on r²SCAN's structures. Each functional's last run had a search for lower electronic states, and a free spin unless a note says otherwise. A hybrid gives the oxide the widest gap of these, and is the least suited to the metal. The learned potential PET-MAD relaxed 13 starts at this site. r²SCAN relaxed 4 of the resulting forms, and then the lowest with its ions moved as for a higher and a lower charge. HSE06 began from r²SCAN's lowest, from any near rival of another charge, and with those moves if a level lay near the Fermi level. Before r²SCAN's lowest form was chosen, another learned potential relaxed 64 distortions of the best so far, which gave no new form to try. The lattice is the clean stack's. Every formation energy includes r²SCAN's step to a 4×4×1 mesh, which is −0.02 eV. The oxide's band edges are its bulk's in the same functional, lined up by the potential at its inner atoms. A glass's lie in the tails of its bands. The cell is neutral, so any charge on the defect comes from the electrodes, whose Fermi level sets it. Every value is for this cell's 8.6 × 10¹³ defects per cm², with no correction to a lone defect. Inside the oxide that density favours smaller charges, lowers a positive defect's levels and raises a negative one's. No value has vibrations or temperature.", "known_errors": "Against 10 measured barriers for electrons, in stacks with stoichiometric interfaces, HSE06 was 1.34 eV off on average (42% of their size), mostly too low. That failed our check, as it did no better between like cases than predicting no change. Against 8 measured barriers for electrons, in stacks with oxidised interfaces, HSE06 was 0.80 eV off on average (25% of their size), mostly too low. That failed our check, as it did no better between like cases than predicting no change. A defect's shift of the barrier had the measured sign in 9 of 9 cases in HSE06, as a median over sites, though 7 of those medians were under 0.1 eV. No formation energy or size of a shift was checked. Where this model's barriers differ from a real gate's, a defect inside the oxide can take another charge there, and its energy differs by about its charge times that. In r²SCAN, doubling the cell's area (at one k-point) lowered the formation energies of charged defects inside the oxide by 0.07 to 0.21 eV in HfO₂ (four cases, averaging 3.5% of their mean size) and by 0.4 to 0.5 eV in SiO₂ (three, 23%). It moved two in amorphous Al₂O₃ by −0.1 and +0.7 eV, the second of which had rebuilt the small cell's glass, and two at an interface by up to 0.06 eV. A harder search, from other random starts, agreed within 0.02 eV in 22 of 23 sampled cases, and lowered one O vacancy in a glass by 1.4 eV (23%). Both used only PET-MAD. Further starts from another learned potential lowered 5 of 50 cases by over 0.1 eV, by a median of 0.4 eV (19%) and up to 4.8, and the method says whether this case had those. No search annealed, so a lower form can still be missed, above all in a glass.", "conventions": "A formation energy exchanges atoms with double hcp La and hcp Hf. A solid element has its r²SCAN structure and no spin, and a hybrid's energy for a metal is a doubtful zero. Edges and peaks count from the Fermi level, and the near atoms' places from the defect, with z rising through the oxide from interface 1 to 2. The barrier runs from the Fermi level to the oxide's conduction edge, and HSE06's is for its own relaxed stack. The bands' shift fades towards a far electrode because the two are shorted. A peak is one in the density of Kohn–Sham states on the oxide's atoms near the defect, between −5 and +2.8 eV, and isn't a charge transition level. An orbital of both spins that lay wholly on those atoms would count as two states. The defect's charge state counts from the clean site, and is inferred from the count of electrons, the spin and the electrode's gain of Bader electrons, where those agree. Other charge states are given if they were found within 0.7 eV in r²SCAN, or 0.35 in HSE06. The electrode's gain is a tenth to four fifths of the charge, since the oxide's polarisation offsets part of it, and its outer layer can take part.", "the_site_in_the_clean_stack_in_r²SCAN": [{"atom": "Hf162", "bonds_angstrom": ["O 2.02", "O 2.03", "O 2.05", "O 2.05", "O 2.07", "O 2.21"], "bader_charge": 2.69}], "formation_energy_eV": {"HSE06": 0.63, "LAK": 0.91, "r²SCAN": 0.65}, "inferred_charge_state": {"HSE06": "−1", "LAK": "−1", "r²SCAN": "−1"}, "electron_barrier_of_the_clean_interface_eV": {"HSE06": 1.36, "LAK": 1.04, "r²SCAN": 1.04}, "agreement_of_the_functionals": {"formation_energy": "the same sign in all, with a spread of 0.28 eV, or 38% of its mean size"}, "relaxed_structure": {"HSE06": {"bonds_angstrom": {"La290": {"O237": 2.3, "O254": 2.32, "O253": 2.34, "O141": 2.38, "O215": 2.4, "O212": 2.5, "O196": 2.86}}, "new_bonds_between_host_atoms_angstrom": {"Hf134–O159": 2.2, "O207–Hf219": 2.27, "Hf221–O276": 2.79}, "broken_bonds_angstrom": {"Hf140–O159": 2.96, "Hf161–O235": 2.84, "Hf185–O279": 3.0, "Hf192–O226": 3.06, "Hf219–O255": 3.05, "Hf221–O253": 3.1}, "largest_move_of_a_host_atom_angstrom": {"within 5 Å": 0.64, "beyond": 0.34}, "near_atoms_angstrom": {"La290": [0.0, 0.0, 0.0], "O237": [0.06, -1.97, -1.19], "O254": [0.74, 1.79, -1.28], "O253": [0.51, -1.23, 1.92], "O141": [-2.13, -0.57, 0.91], "O215": [-0.03, 2.04, 1.26], "O212": [-1.97, 0.69, -1.37], "O196": [2.64, -0.22, -1.05], "O226": [2.55, 1.62, 1.27], "O133": [0.02, 0.41, -3.27], "Hf171": [-1.51, -1.66, 2.52], "Hf161": [-1.0, 2.15, -2.44], "Hf219": [1.55, 3.12, 0.17], "Hf151": [2.05, 0.93, -2.73], "Hf222": [-3.52, -0.21, -0.52], "Hf221": [0.1, -3.59, -0.04], "O223": [-1.44, -3.14, 1.14]}}, "r²SCAN": {"bonds_angstrom": {"La290": {"O237": 2.3, "O254": 2.33, "O253": 2.34, "O141": 2.41, "O215": 2.41, "O212": 2.52, "O196": 2.78}}, "new_bonds_between_host_atoms_angstrom": {"Hf134–O159": 2.22, "O207–Hf219": 2.26, "Hf221–O276": 2.74}, "broken_bonds_angstrom": {"Hf140–O159": 2.91, "Hf185–O279": 3.01, "Hf192–O226": 3.03, "Hf219–O255": 3.13, "Hf221–O253": 3.15}, "largest_move_of_a_host_atom_angstrom": {"within 5 Å": 0.71, "beyond": 0.32}}}, "other_minima_without_the_electronic_search": {"r²SCAN": [{"eV_higher": 0.25, "bonded_to": "seven O"}]}, "electrons": {"HSE06": {"oxide_edges_nearest_the_defect_in_the_clean_stack_eV": {"valence": -4.26}, "those_edges_as_the_layer_of_defects_shifts_them_eV": {"valence": -3.99, "conduction": 1.57}, "peaks_that_it_adds_in_that_gap": "none found", "bader_electrons_gained_by_the_electrode": -0.43, "bader_charges": {"La290": 2.19, "O237": -1.37, "O254": -1.37, "O253": -1.39, "O141": -1.34, "O215": -1.4, "O212": -1.32}, "their_changes_from_the_clean_stack": {"O237": 0.02, "O254": 0.0, "O253": 0.04, "O141": 0.01, "O215": 0.0, "O212": 0.03}, "spin_on_the_near_atoms_muB": 0.0, "shift_of_the_oxide's_bands_eV_by_distance_from_that_interface": {"5 Å": 0.28, "8 Å": 0.17, "10 Å": 0.15, "12 Å": 0.1, "15 Å": 0.09}}, "LAK": {"oxide_edges_nearest_the_defect_in_the_clean_stack_eV": {"valence": -3.62}, "those_edges_as_the_layer_of_defects_shifts_them_eV": {"valence": -3.41, "conduction": 1.17}, "peaks_that_it_adds_in_that_gap": "none found", "bader_electrons_gained_by_the_electrode": -0.46, "bader_charges": {"La290": 2.17, "O237": -1.36, "O254": -1.37, "O253": -1.38, "O141": -1.34, "O215": -1.39, "O212": -1.32}, "their_changes_from_the_clean_stack": {"O237": 0.03, "O254": 0.01, "O253": 0.04, "O141": 0.02, "O215": 0.0, "O212": 0.04}, "spin_on_the_near_atoms_muB": 0.0, "shift_of_the_oxide's_bands_eV_by_distance_from_that_interface": {"5 Å": 0.26, "8 Å": 0.15, "10 Å": 0.12, "12 Å": 0.07, "15 Å": 0.07}}, "r²SCAN": {"oxide_edges_nearest_the_defect_in_the_clean_stack_eV": {"valence": -3.47}, "those_edges_as_the_layer_of_defects_shifts_them_eV": {"valence": -3.27, "conduction": 1.17}, "peaks_that_it_adds_in_that_gap": "none found", "bader_electrons_gained_by_the_electrode": -0.43, "bader_charges": {"La290": 2.15, "O237": -1.34, "O254": -1.34, "O253": -1.36, "O141": -1.31, "O215": -1.37}, "their_changes_from_the_clean_stack": {"O237": 0.03, "O254": 0.0, "O253": 0.04, "O141": 0.02, "O215": 0.0, "O212": 0.03}, "spin_on_the_near_atoms_muB": 0.0, "shift_of_the_oxide's_bands_eV_by_distance_from_that_interface": {"5 Å": 0.25, "8 Å": 0.15, "10 Å": 0.11, "12 Å": 0.07, "15 Å": 0.07}}}, "run_times": ["search of the defect's forms with the learned potential PET-MAD (289 atoms): 224 s on 16 vCPUs (Intel Xeon).", "relaxation with r²SCAN, 2 runs (289 atoms): 139 to 1,269 s each on 16 vCPUs (AMD EPYC, AMD EPYC 9755).", "single point with r²SCAN, 4 runs (289 atoms): 343 to 1,208 s each on 32 vCPUs (AMD EPYC, AMD EPYC 9755, Intel Xeon).", "relaxation with r²SCAN, 6 runs (289 atoms): 1,166 to 2,683 s each on 32 vCPUs (AMD EPYC 9755, Intel Xeon).", "relaxations with a learned potential, and not DFT (289 atoms): 17 s on one shared H100.", "single point with HSE06 (289 atoms): 304 s on one H200.", "relaxation with HSE06 (289 atoms): 69 s on one H200.", "single point with HSE06, 2 runs (289 atoms): 296 to 313 s each on one H100.", "relaxation with HSE06 (289 atoms): 3,219 s on 60 vCPUs (AMD EPYC).", "run in the DFT code that needed a larger machine (289 atoms): 1,290 s on 60 vCPUs (AMD EPYC).", "relaxation with HSE06 (289 atoms): 51 s on one H100.", "single point with LAK, 2 runs (289 atoms): 721 to 2,177 s each on 32 vCPUs (AMD EPYC, AMD EPYC 9755)."]}